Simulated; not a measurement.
{"formula": "NaLiRhF5", "space_group": "C2/c", "property": "relaxed structure and formation energy", "method": {"name": "r²SCAN", "program": "dft", "known_error": "On oxides and halides in our tests, it missed measured formation enthalpies by 0.07 eV per atom and volumes by 1% on average. Its competing phases and elements may have used any of our builds. Put on one zero, their energies agreed within 0.13 meV per atom in nine of ten, but about one magnetic run in fifty ended in another state."}, "notes": ["A learned potential took the relaxation's first steps, and DFT finished it. No distortion of lower symmetry was looked for, except any that an order of spins or orbitals brings, so the crystal may be unstable against one.", "The hull is built from a list of measured and predicted phases of these elements, in the same method. Most of those were relaxed by a learned potential and then loosely by DFT, which in a few left the potential's cell as it was.", "In our tests the cohesive energies of 22 transition metals missed by 0.4 eV per atom on average, and a compound carries its elements' errors in proportion.", "A label such as F1 counts that element's sites, in the structure's order.", "The formation energy is relative to bcc Na, bcc Li, fcc Rh and F₂ molecules.", "Our list of phases has no other structure of this formula, so none was compared.", "In our tests on compounds of Rh, Ir, Pd, Pt or Au with oxygen or a halogen, the gap in r²SCAN was typically 30 to 50% narrower than HSE06's, which may itself be too wide."], "structure": {"cell": {"a": 6.483, "b": 9.165, "c": 7.171, "beta": 112.34}, "sites": [["Na", "4e", 0, 0.3514, 0.25], ["Li", "4e", 0, 0.6883, 0.25], ["Rh", "4a", 0, 0, 0], ["F", "4e", 0, 0.0933, 0.25], ["F", "8f", 0.1243, 0.1904, 0.6208], ["F", "8f", 0.1872, 0.4403, 0.9362]], "relaxed_in": "r²SCAN", "before_relaxation": {"source": "a calculated one from the Alexandria database", "space_group": "C2/c", "cell": {"a": 6.625, "b": 9.367, "c": 7.334, "beta": 112.74}, "sites": [["Na", "4e", 0, 0.3506, 0.25], ["Li", "4e", 0, 0.6902, 0.25], ["Rh", "4a", 0, 0, 0], ["F", "4e", 0, 0.0897, 0.25], ["F", "8f", 0.1238, 0.1901, 0.6188], ["F", "8f", 0.1877, 0.4411, 0.9325]]}}, "values": {"formation_energy_eV_per_atom": -2.478, "energy_above_hull_meV_per_atom": 15, "cohesive_energy_eV_per_atom": 4.04, "band_gap_eV": 1.81, "gap_is_direct": false, "least_direct_gap_eV": 1.83, "density_g_per_cm3": 3.84, "volume_Å3_per_atom": 12.32, "magnetic_order": "none", "dimensions_of_bonding": 3, "is_polar": false, "nearest_neighbours_Å": {"Li–F": 1.82, "Rh–F": 1.98, "Na–F": 2.29}, "neighbours": {"Na": "9 F (5 at 2.29 to 2.38 and 4 at 2.88 to 3.05 Å)", "Li": "4 F (2 at 1.82 and 2 at 1.85 Å) [LiF₄ tetrahedron, angles 101 to 117°]", "Rh": "6 F (4 at 1.98 and 2 at 1.99 Å) [RhF₆ octahedron, angles 83 to 97°]", "F1": "2 Rh at 1.99 Å (129° apart) and 1 Na at 2.37 Å", "F2": "1 Li at 1.82 Å, 1 Rh at 1.98 Å and 2 Na at 2.29 and 2.88 Å", "F3": "1 Li at 1.85 Å, 1 Rh at 1.98 Å and 2 Na at 2.38 and 3.05 Å"}, "shortest_distances_of_other_pairs_Å": {"Na–Li": 3.09, "Na–Rh": 3.34, "Li–Rh": 3.37, "Rh–Rh": 3.59, "Li–Li": 3.98}, "lowest_mixture_of_other_formulas": [{"formula": "Na3Li3Rh2F12", "space_group": "Ia-3d", "share_of_atoms": 0.833, "formation_energy_eV_per_atom": -2.629, "structure_is_from": "the Materials Project"}, {"formula": "RhF3", "space_group": "R-3c", "share_of_atoms": 0.167, "formation_energy_eV_per_atom": -1.811, "structure_is_from": "the Materials Project"}], "energy_above_that_mixture_meV_per_atom": 15}, "notes_on_the_results": {"notes": ["Through its 9 F, Na shares edges with 4 Na, 3 Li and 4 Rh, and corners with 2 Li and 2 Rh. Through its 4 F, Li shares edges with 3 Na, and corners with 2 Na and 4 Rh. Through its 6 F, Rh shares edges with 4 Na, and corners with 2 Na, 4 Li and 2 Rh (Rh–F–Rh 129°).", "No moments survive from a start with parallel spins.", "The band gap is indirect, from a point near k = (0.62, 0, 0) to the zone-boundary point k = (0, 1, 0). The least direct gap lies at the zone-boundary point k = (0, 1, 0). Here k is in the reciprocal axes of the conventional cell."]}, "run_times": {"relaxation_and_ground_state": ["The learned potential PET-MAD, first guess at the structure, which DFT may not use (16 atoms): 13 s on 4 vCPUs (AMD EPYC).", "r²SCAN single point (16 atoms, 48 k-points, spin-polarised): 11 s on 4 vCPUs (Intel Xeon).", "r²SCAN single point (16 atoms, 192 k-points): 7 s on 16 vCPUs (Intel Xeon).", "r²SCAN relaxation (16 atoms, 48 k-points, 6 steps): 9 s on 16 vCPUs (Intel Xeon).", "r²SCAN single point with band energies (16 atoms, 48 k-points, bands at 117 k-points): 12 s on 16 vCPUs (Intel Xeon).", "r²SCAN single point with band energies (16 atoms, 48 k-points, bands at 27 k-points): 8 s on 4 vCPUs (Intel Xeon).", "Together these used 9.6 vCPU-minutes."]}}